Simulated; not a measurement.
{"series": "on Ge(100)-(2×1), with one H on each dimer atom: a precursor of Al swaps Me for the hydrogen of Ge–H", "what_changes": "the rest of the precursor", "about": "These values are gathered from the members' own records, and the series may have further members that aren't given here. A pair of members is compared in the methods that have both. The methods disagree on it if two put it in opposite orders, each by more than any stated margin, and it's otherwise too close to tell if one is within that margin. Signs are counted likewise. A percentage is null where the mean size is within the margin. Agreement between methods doesn't show that they're right.", "quantities": [{"quantity": "the barrier from the lowest earlier minimum on the surface to the saddle, in eV", "methods_and_checks": ["Plane-wave PAW DFT on slabs in the DFT code, with no zero-point terms. A learned potential proposed the structures, r²SCAN+rVV10 converged them, and any other method is a single point on those. This sort of step hasn't been checked against measurements. Where 17 of our saddles' energies from the gas were set against experiments, mostly for small molecules on silicon and metals, r²SCAN+rVV10 was off by 0.38 eV on average (70% of their mean size), and too low in 16. On the same structures the error was 0.30 eV (55%) in rev-vdW-DF2, 0.28 eV (51%) in RPBE. RPBE has no dispersion term, so can put a state that dispersion binds, as it does a large adsorbed molecule, far too high. The methods' agreement is therefore also counted without it."], "members": [{"member": "AlMe₂(OiPr) monomer", "r²SCAN+rVV10": 1.11, "HSE06-D3(BJ)": 1.13, "rev-vdW-DF2": 1.06, "RPBE": 1.28, "ωB97M-V": 1.35}, {"member": "AlMe₃ monomer", "r²SCAN+rVV10": 1.01, "HSE06-D3(BJ)": 1.04, "rev-vdW-DF2": 0.93, "RPBE": 1.03, "ωB97M-V": 1.25}], "agreement": {"margin": 0.03, "all methods but RPBE": {"on_each_member's_sign": {"agree": 2, "disagree": 0}, "on_each_pair's_order": {"agree": 1, "disagree": 0}}, "all methods": {"on_each_member's_sign": {"agree": 2, "disagree": 0}, "on_each_pair's_order": {"agree": 1, "disagree": 0}}, "HSE06-D3(BJ) against r²SCAN+rVV10": {"on_each_member's_sign": {"agree": 2, "disagree": 0}, "on_each_pair's_order": {"agree": 1, "disagree": 0}, "mean_difference": 0.025, "mean_absolute_difference_as_percent_of_the_mean_size": 2.4, "mean_absolute_difference_in_changes_between_members_as_percent_of_their_mean_size": 10.0}, "rev-vdW-DF2 against r²SCAN+rVV10": {"on_each_member's_sign": {"agree": 2, "disagree": 0}, "on_each_pair's_order": {"agree": 1, "disagree": 0}, "mean_difference": -0.065, "mean_absolute_difference_as_percent_of_the_mean_size": 6.1, "mean_absolute_difference_in_changes_between_members_as_percent_of_their_mean_size": 30.0}, "ωB97M-V against r²SCAN+rVV10": {"on_each_member's_sign": {"agree": 2, "disagree": 0}, "on_each_pair's_order": {"agree": 1, "disagree": 0}, "mean_difference": 0.24, "mean_absolute_difference_as_percent_of_the_mean_size": 22.6, "mean_absolute_difference_in_changes_between_members_as_percent_of_their_mean_size": 0.0}, "RPBE against r²SCAN+rVV10": {"on_each_member's_sign": {"agree": 2, "disagree": 0}, "on_each_pair's_order": {"agree": 1, "disagree": 0}, "mean_difference": 0.095, "mean_absolute_difference_as_percent_of_the_mean_size": 9.0, "mean_absolute_difference_in_changes_between_members_as_percent_of_their_mean_size": 150.0}}}, {"quantity": "the largest rise on the whole way from the reactants to the products, any desorption included, in eV", "methods_and_checks": ["Plane-wave PAW DFT on slabs in the DFT code, with no zero-point terms. A learned potential proposed the structures, r²SCAN+rVV10 converged them, and any other method is a single point on those. This sort of step hasn't been checked against measurements. Where 17 of our saddles' energies from the gas were set against experiments, mostly for small molecules on silicon and metals, r²SCAN+rVV10 was off by 0.38 eV on average (70% of their mean size), and too low in 16. On the same structures the error was 0.30 eV (55%) in rev-vdW-DF2, 0.28 eV (51%) in RPBE. RPBE has no dispersion term, so can put a state that dispersion binds, as it does a large adsorbed molecule, far too high. The methods' agreement is therefore also counted without it."], "members": [{"member": "AlMe₂(OiPr) monomer", "r²SCAN+rVV10": 1.11, "HSE06-D3(BJ)": 1.13, "rev-vdW-DF2": 1.06, "RPBE": 1.66, "ωB97M-V": 1.35}, {"member": "AlMe₃ monomer", "r²SCAN+rVV10": 1.01, "HSE06-D3(BJ)": 1.04, "rev-vdW-DF2": 0.93, "RPBE": 1.32, "ωB97M-V": 1.25}], "agreement": {"margin": 0.03, "all methods but RPBE": {"on_each_member's_sign": {"agree": 2, "disagree": 0}, "on_each_pair's_order": {"agree": 1, "disagree": 0}}, "all methods": {"on_each_member's_sign": {"agree": 2, "disagree": 0}, "on_each_pair's_order": {"agree": 1, "disagree": 0}}, "HSE06-D3(BJ) against r²SCAN+rVV10": {"on_each_member's_sign": {"agree": 2, "disagree": 0}, "on_each_pair's_order": {"agree": 1, "disagree": 0}, "mean_difference": 0.025, "mean_absolute_difference_as_percent_of_the_mean_size": 2.4, "mean_absolute_difference_in_changes_between_members_as_percent_of_their_mean_size": 10.0}, "rev-vdW-DF2 against r²SCAN+rVV10": {"on_each_member's_sign": {"agree": 2, "disagree": 0}, "on_each_pair's_order": {"agree": 1, "disagree": 0}, "mean_difference": -0.065, "mean_absolute_difference_as_percent_of_the_mean_size": 6.1, "mean_absolute_difference_in_changes_between_members_as_percent_of_their_mean_size": 30.0}, "ωB97M-V against r²SCAN+rVV10": {"on_each_member's_sign": {"agree": 2, "disagree": 0}, "on_each_pair's_order": {"agree": 1, "disagree": 0}, "mean_difference": 0.24, "mean_absolute_difference_as_percent_of_the_mean_size": 22.6, "mean_absolute_difference_in_changes_between_members_as_percent_of_their_mean_size": 0.0}, "RPBE against r²SCAN+rVV10": {"on_each_member's_sign": {"agree": 2, "disagree": 0}, "on_each_pair's_order": {"agree": 1, "disagree": 0}, "mean_difference": 0.43, "mean_absolute_difference_as_percent_of_the_mean_size": 40.6, "mean_absolute_difference_in_changes_between_members_as_percent_of_their_mean_size": 240.0}}}, {"quantity": "the saddle's energy from the gas, in eV", "methods_and_checks": ["Plane-wave PAW DFT on slabs in the DFT code, with no zero-point terms. A learned potential proposed the structures, r²SCAN+rVV10 converged them, and any other method is a single point on those. This sort of step hasn't been checked against measurements. Where 17 of our saddles' energies from the gas were set against experiments, mostly for small molecules on silicon and metals, r²SCAN+rVV10 was off by 0.38 eV on average (70% of their mean size), and too low in 16. On the same structures the error was 0.30 eV (55%) in rev-vdW-DF2, 0.28 eV (51%) in RPBE. RPBE has no dispersion term, so can put a state that dispersion binds, as it does a large adsorbed molecule, far too high. The methods' agreement is therefore also counted without it."], "members": [{"member": "AlMe₂(OiPr) monomer", "r²SCAN+rVV10": 0.5, "HSE06-D3(BJ)": 0.38, "rev-vdW-DF2": 0.52, "RPBE": 1.66, "ωB97M-V": 0.67}, {"member": "AlMe₃ monomer", "r²SCAN+rVV10": 0.43, "HSE06-D3(BJ)": 0.33, "rev-vdW-DF2": 0.41, "RPBE": 1.32, "ωB97M-V": 0.63}], "agreement": {"margin": 0.03, "all methods but RPBE": {"on_each_member's_sign": {"agree": 2, "disagree": 0}, "on_each_pair's_order": {"agree": 1, "disagree": 0}}, "all methods": {"on_each_member's_sign": {"agree": 2, "disagree": 0}, "on_each_pair's_order": {"agree": 1, "disagree": 0}}, "HSE06-D3(BJ) against r²SCAN+rVV10": {"on_each_member's_sign": {"agree": 2, "disagree": 0}, "on_each_pair's_order": {"agree": 1, "disagree": 0}, "mean_difference": -0.11, "mean_absolute_difference_as_percent_of_the_mean_size": 23.7, "mean_absolute_difference_in_changes_between_members_as_percent_of_their_mean_size": 28.6}, "rev-vdW-DF2 against r²SCAN+rVV10": {"on_each_member's_sign": {"agree": 2, "disagree": 0}, "on_each_pair's_order": {"agree": 1, "disagree": 0}, "mean_difference": 0.0, "mean_absolute_difference_as_percent_of_the_mean_size": 4.3, "mean_absolute_difference_in_changes_between_members_as_percent_of_their_mean_size": 57.1}, "ωB97M-V against r²SCAN+rVV10": {"on_each_member's_sign": {"agree": 2, "disagree": 0}, "on_each_pair's_order": {"agree": 1, "disagree": 0}, "mean_difference": 0.185, "mean_absolute_difference_as_percent_of_the_mean_size": 39.8, "mean_absolute_difference_in_changes_between_members_as_percent_of_their_mean_size": 42.9}, "RPBE against r²SCAN+rVV10": {"on_each_member's_sign": {"agree": 2, "disagree": 0}, "on_each_pair's_order": {"agree": 1, "disagree": 0}, "mean_difference": 1.02, "mean_absolute_difference_as_percent_of_the_mean_size": 220.4, "mean_absolute_difference_in_changes_between_members_as_percent_of_their_mean_size": 385.7}}}, {"quantity": "the adsorption energy, in eV", "methods_and_checks": ["Plane-wave PAW DFT on slabs in the DFT code, with no zero-point terms. A learned potential proposed the structures, r²SCAN+rVV10 converged them, and any other method is a single point on those. This sort of step hasn't been checked against measurements. Where 17 of our saddles' energies from the gas were set against experiments, mostly for small molecules on silicon and metals, r²SCAN+rVV10 was off by 0.38 eV on average (70% of their mean size), and too low in 16. On the same structures the error was 0.30 eV (55%) in rev-vdW-DF2, 0.28 eV (51%) in RPBE. RPBE has no dispersion term, so can put a state that dispersion binds, as it does a large adsorbed molecule, far too high. The methods' agreement is therefore also counted without it."], "members": [{"member": "AlMe₂(OiPr) monomer", "r²SCAN+rVV10": -0.62, "HSE06-D3(BJ)": -0.76, "rev-vdW-DF2": -0.54, "RPBE": 0.38, "ωB97M-V": -0.68}, {"member": "AlMe₃ monomer", "r²SCAN+rVV10": -0.58, "HSE06-D3(BJ)": -0.71, "rev-vdW-DF2": -0.52, "RPBE": 0.29, "ωB97M-V": -0.63}], "agreement": {"margin": 0.03, "all methods but RPBE": {"on_each_member's_sign": {"agree": 2, "disagree": 0}, "on_each_pair's_order": {"agree": 0, "disagree": 0, "too_close_to_tell": 1}}, "all methods": {"on_each_member's_sign": {"agree": 0, "disagree": 2}, "on_each_pair's_order": {"agree": 0, "disagree": 1}}, "HSE06-D3(BJ) against r²SCAN+rVV10": {"on_each_member's_sign": {"agree": 2, "disagree": 0}, "on_each_pair's_order": {"agree": 1, "disagree": 0}, "mean_difference": -0.135, "mean_absolute_difference_as_percent_of_the_mean_size": 22.5, "mean_absolute_difference_in_changes_between_members_as_percent_of_their_mean_size": 25.0}, "rev-vdW-DF2 against r²SCAN+rVV10": {"on_each_member's_sign": {"agree": 2, "disagree": 0}, "on_each_pair's_order": {"agree": 0, "disagree": 0, "too_close_to_tell": 1}, "mean_difference": 0.07, "mean_absolute_difference_as_percent_of_the_mean_size": 11.7, "mean_absolute_difference_in_changes_between_members_as_percent_of_their_mean_size": 50.0}, "ωB97M-V against r²SCAN+rVV10": {"on_each_member's_sign": {"agree": 2, "disagree": 0}, "on_each_pair's_order": {"agree": 1, "disagree": 0}, "mean_difference": -0.055, "mean_absolute_difference_as_percent_of_the_mean_size": 9.2, "mean_absolute_difference_in_changes_between_members_as_percent_of_their_mean_size": 25.0}, "RPBE against r²SCAN+rVV10": {"on_each_member's_sign": {"agree": 0, "disagree": 2}, "on_each_pair's_order": {"agree": 0, "disagree": 1}, "mean_difference": 0.935, "mean_absolute_difference_as_percent_of_the_mean_size": 155.8, "mean_absolute_difference_in_changes_between_members_as_percent_of_their_mean_size": 325.0}}}, {"quantity": "the reaction energy, in eV", "methods_and_checks": ["Plane-wave PAW DFT on slabs in the DFT code, with no zero-point terms. A learned potential proposed the structures, r²SCAN+rVV10 converged them, and any other method is a single point on those. This sort of step hasn't been checked against measurements. Where 17 of our saddles' energies from the gas were set against experiments, mostly for small molecules on silicon and metals, r²SCAN+rVV10 was off by 0.38 eV on average (70% of their mean size), and too low in 16. On the same structures the error was 0.30 eV (55%) in rev-vdW-DF2, 0.28 eV (51%) in RPBE. RPBE has no dispersion term, so can put a state that dispersion binds, as it does a large adsorbed molecule, far too high. The methods' agreement is therefore also counted without it."], "members": [{"member": "AlMe₂(OiPr) monomer", "r²SCAN+rVV10": 0.14, "HSE06-D3(BJ)": 0.09, "rev-vdW-DF2": 0.09, "RPBE": 0.19, "ωB97M-V": 0.12}, {"member": "AlMe₃ monomer", "r²SCAN+rVV10": 0.17, "HSE06-D3(BJ)": 0.13, "rev-vdW-DF2": 0.12, "RPBE": 0.23, "ωB97M-V": 0.15}], "agreement": {"margin": 0.03, "all methods but RPBE": {"on_each_member's_sign": {"agree": 2, "disagree": 0}, "on_each_pair's_order": {"agree": 0, "disagree": 0, "too_close_to_tell": 1}}, "all methods": {"on_each_member's_sign": {"agree": 2, "disagree": 0}, "on_each_pair's_order": {"agree": 0, "disagree": 0, "too_close_to_tell": 1}}, "HSE06-D3(BJ) against r²SCAN+rVV10": {"on_each_member's_sign": {"agree": 2, "disagree": 0}, "on_each_pair's_order": {"agree": 0, "disagree": 0, "too_close_to_tell": 1}, "mean_difference": -0.045, "mean_absolute_difference_as_percent_of_the_mean_size": 29.0, "mean_absolute_difference_in_changes_between_members_as_percent_of_their_mean_size": null}, "rev-vdW-DF2 against r²SCAN+rVV10": {"on_each_member's_sign": {"agree": 2, "disagree": 0}, "on_each_pair's_order": {"agree": 0, "disagree": 0, "too_close_to_tell": 1}, "mean_difference": -0.05, "mean_absolute_difference_as_percent_of_the_mean_size": 32.3, "mean_absolute_difference_in_changes_between_members_as_percent_of_their_mean_size": null}, "ωB97M-V against r²SCAN+rVV10": {"on_each_member's_sign": {"agree": 2, "disagree": 0}, "on_each_pair's_order": {"agree": 0, "disagree": 0, "too_close_to_tell": 1}, "mean_difference": -0.02, "mean_absolute_difference_as_percent_of_the_mean_size": 12.9, "mean_absolute_difference_in_changes_between_members_as_percent_of_their_mean_size": null}, "RPBE against r²SCAN+rVV10": {"on_each_member's_sign": {"agree": 2, "disagree": 0}, "on_each_pair's_order": {"agree": 0, "disagree": 0, "too_close_to_tell": 1}, "mean_difference": 0.055, "mean_absolute_difference_as_percent_of_the_mean_size": 35.5, "mean_absolute_difference_in_changes_between_members_as_percent_of_their_mean_size": null}}}]}